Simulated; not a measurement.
{"fragment": "cyclo[CCHCH(O)CHCHCH]", "formula": "C6H5O", "face": "Mo(110)", "about": "Part of a network of reactions for the thermal atomic layer deposition of Mo on itself. The slab was cut from the crystal at rev-vdW-DF2's lattice (a = 3.149 Å), and is 6.7 Å thick, with its lowest 50% of atoms held. In rev-vdW-DF2's tests of this slab with Cl, CO and an adatom, a finer k-mesh than the energies' moved an energy of adsorption by up to 0.03 eV (1.5%), a wider cell (where the site was the same) by 0.02 eV (0.8%), and more held layers by 0.02 eV (0.9%), where the percentages are of those energies' mean size. ", "method": "Plane-wave PAW DFT. rev-vdW-DF2 made the structures and vibrations, from starts that learned potentials proposed, and r²SCAN+rVV10, optB88-vdW and RPBE are single points on those structures. optB88-vdW is close kin to rev-vdW-DF2, so their agreement shows little, and RPBE has no dispersion, so it binds large fragments too weakly. A star marks what is adsorbed. Each fragment is alone in its cell on a clean face, where a film that grows is crowded and rough. Energies are electronic, with no zero-point energy unless they say so. The slab is Mo64, with its lowest 32 atoms held, in a cell of 1.12 nm² by 22.5 Å, with a dipole correction. Its k-mesh is 2×2 shifted for structures and 3×3 for energies, which are extrapolated from a Gaussian smearing of 0.2 eV. Each energy had a search for lower electronic states. rev-vdW-DF2's also tested for a magnet, and the other methods have spin only where it found one. Free molecules and solids were relaxed in rev-vdW-DF2 too, in cells and meshes of their own, and each method has one cutoff for them and the slab. Atoms count as bonded within 1.22 times the sum of their covalent radii plus 0.1 Å, and hollows of different stacking aren't told apart. Wavenumbers are with the slab held still, so by the reduced mass the stretch of a bond to one of its atoms is too low, by up to about half where that atom is much the lighter.", "search": "The learned potential PET-MAD relaxed 112 starts, which were made by docking it at random sites. It then tried 96 changes to the lowest. Another learned potential relaxed 144 more starts. DFT relaxed 5 of the proposed structures.", "known_errors": ["Against 9 binding energies of H, O and small molecules on Ru, Rh and Ir, derived from measurements, the mean absolute error was 0.33 eV (29% of the mean size) in rev-vdW-DF2, 0.49 (43%) in r²SCAN+rVV10, 0.33 (29%) in optB88-vdW and 0.29 (25%) in RPBE. In rev-vdW-DF2, all of them were too strong. RPBE's error is mostly that of NH₃ and two alkanes, which it binds too weakly or not at all. In rev-vdW-DF2, 7 differences between them of over 0.2 eV (0.61 on average) were 25% off, and 100% had the right sign. So rev-vdW-DF2 missed our pass mark (0.2 eV and 25%, with differences under 50% off and 85% right in sign). Trends between faces are barely tested. No measured case had a halogen, a precursor or a large ligand, or was on Mo or a compound.", "A random 75 early fragments were searched again, about three times as hard and from another seed. In rev-vdW-DF2 that found a state over 0.1 eV lower (3% of a mean formation energy) in 6 of them, by at most 0.8 eV. The larger ones among them had had about 50 to 65 starts on PET-MAD, where later ones have 112."], "first_starts_that_became_something_else_on_PET-MAD": {"cyclo[C(O)CHCCHCHCH]* + H*": 31, "cyclo[CCHCHCHCHCH]* + O*": 4, "cyclo[CCCHCHCHCH]* + H* + O*": 2, "CHCHCHCCHCHO*": 2, "others": 7}, "formation_energy_eV": {"reaction": "H2O(g) + 6 CH4(g) → cyclo[CCHCH(O)CHCHCH]* + 10.5 H2(g)", "rev-vdW-DF2": 4.26, "r²SCAN+rVV10": 4.93, "optB88-vdW": 4.35, "RPBE": 6.89, "range": "2.63 eV, 51% of their mean size (0.67 eV without RPBE)", "signs": "agree"}, "in_rev-vdW-DF2": {"bonded": "O to 2 Mo; C to 1 Mo (×2); C to 3 Mo; C to 2 Mo (×2)", "bonds_to_the_slab_Å": {"O1–Mo(s)": [2.1, 2.12], "C4–Mo(s)": [2.19], "C6–Mo(s)": [2.17, 2.27, 2.46], "C7–Mo(s)": [2.21, 2.58], "C9–Mo(s)": [2.25], "C11–Mo(s)": [2.37, 2.6]}, "own_bonds_Å": {"O1–C2": 1.5, "C2–C4": 1.5, "C4–C6": 1.48, "C6–C7": 1.47, "C7–C9": 1.44, "C2–C11": 1.52, "C9–C11": 1.45}, "bader_charge_e": -1.91, "bader_charges_e": {"O1": -1.04, "C2": 0.4, "C4": -0.21, "C6": -0.54, "C7": -0.25, "C9": -0.15, "C11": -0.26}, "work_function_eV": {"clean": 4.84, "with_it": 4.29}, "d_band_centre_of_the_bonded_atoms_when_clean_eV": -0.21, "largest_move_of_a_slab_atom_Å": 0.19, "wavenumbers_cm-1": "148 168 206 292 320 364 395 428 468 484 527 578 628 673 772 780 792 820 839 901 941 967 1021 1086 1121 1199 1225 1239 1267 1323 1343 2737 2913 2976 3017 3048", "poses_and_their_eV_above_it_on_the_structures_mesh": [["O to 2 Mo; C to 1 Mo (×2); C to 3 Mo; C to 2 Mo (×2)", 0.0], ["O to 3 Mo; C to 1 Mo (×3); C to 3 Mo; C to 2 Mo", 0.1], ["O to 2 Mo; C to 1 Mo (×3); C to 2 Mo (×2); C to 3 Mo", 0.37], ["O to 2 Mo; C to 1 Mo (×2); C to 2 Mo (×3); C to 3 Mo", 0.66]], "structure_Å": "O1 0.00 0.00 1.69; C2 0.49 -1.16 2.52; H3 0.28 -0.85 3.56; C4 -0.19 -2.44 2.15; H5 -1.03 -2.76 2.77; C6 0.67 -3.51 1.58; C7 2.09 -3.63 1.94; H8 2.54 -4.62 2.20; C9 2.75 -2.43 2.37; H10 3.75 -2.44 2.81; C11 1.98 -1.20 2.21; H12 2.52 -0.30 2.55; Mo(s) -1.40 0.17 0.11; Mo(s) 1.37 0.19 0.11; Mo(s) -0.56 -2.47 -0.01; Mo(s) 0.37 -5.01 0.04; Mo(s) 2.31 -2.34 0.16; Mo(s) 3.19 -4.98 0.03"}, "doubts": ["Some of these results are doubtful; see the notes after them."], "notes_on_the_results": {"doubts": ["In DFT 1 of its 5 starts didn't stay whole, and the lowest of those became cyclo[CCHCHCHCHCH]* + O*, so this minimum may be a high and short-lived one, whose energy is no guide to how strongly the face binds it."]}, "run_times": ["a search for a fragment's poses with the learned potential PET-MAD (76 atoms): 705 s on 16 vCPUs (AMD EPYC).", "relaxations with a learned potential, and not DFT (76 atoms): 20 s on one shared H100.", "rev-vdW-DF2 relaxation of a slab, 6 runs (64 to 76 atoms): 29 to 230 s each on 16 vCPUs (AMD EPYC).", "rev-vdW-DF2 single point on a slab, with a search for lower electronic states, 3 runs (64 to 76 atoms): 19 to 402 s each on 16 vCPUs (AMD EPYC).", "r²SCAN+rVV10 single point on a slab, with a search for lower electronic states, 2 runs (64 to 76 atoms): 123 to 174 s each on 16 vCPUs (AMD EPYC).", "optB88-vdW single point on a slab, with a search for lower electronic states, 2 runs (64 to 76 atoms): 37 to 97 s each on 16 vCPUs (AMD EPYC).", "RPBE single point on a slab, with a search for lower electronic states, 2 runs (64 to 76 atoms): 32 to 64 s each on 16 vCPUs (AMD EPYC).", "rev-vdW-DF2 force constants of an adsorbate by finite differences in the DFT code, 2 runs (76 atoms): 643 to 759 s each on 16 vCPUs (AMD EPYC)."]}